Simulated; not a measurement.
{"material": "amorphous Ge₆₉Bi₂₄Al₇ oxide", "family": "optical oxide films and glasses", "design": {"base": "Ge", "second": "Al", "second_percent": 7, "third": "Bi", "third_percent": 24, "fourth": null, "fourth_percent": 0}, "nominal_atomic_percent": {"Al": 2.46, "Bi": 8.44, "Ge": 24.25, "O": 64.85}, "method": "One cell of this glass, which learned potentials quenched from the melt and DFT then relaxed. One cell's values scatter about the glass's. Springs kept the hot anions from pairing. So fast a quench leaves more disorder than a real glass has, and the composition may really crystallise or unmix. VASP then calculated the cells in r²SCAN+rVV10 at one k-point, without spin. A cell counts as relaxed if no force is over 0.15 eV/Å. A learned potential proposes how the ions follow a strain or a field, and directions in which it slides are pinned. That can leave one cell's modulus a fifth too high. The moduli are Voigt's averages, an upper bound. Neighbours are counted within 1.32 times the cation's usual distance to its three nearest anions, and their means are over the cations. The mean bond length averages each kind of bond's median. The formation energy is from the elements' crystals and molecules, whose runs had their own cutoff and k-meshes, with no correction. The electrons' responses are plain r²SCAN's. ε∞ and the Born charges are from our DFT code, by perturbation theory on a 3×3×3 mesh, and the ions' part of κ from its r²SCAN+rVV10 forces at one k-point. For the charges and the ions' part, our DFT code first relaxed each cell's atoms and volume again, in r²SCAN+rVV10. ε∞, the other values and any relaxed structure shown are of the cells as VASP had relaxed them. The spectrum is VASP's, of independent electrons on a 2×2×2 mesh, with the empty bands raised by HSE06's shift. Tauc's line is fitted where α is 30,000 to 200,000 per cm, and no gap is given where it ends well below the cells' lowest transitions. The index is at 633 nm, from our DFT code's ε∞, with that spectrum's dispersion.", "check_against_measurements": {"summary": "Against measurements on dense films and bulk glasses of oxides and oxynitrides, this method's mean error, and its root-mean-square error in a change, were: density 1% low and 5% (45 cases); Young's modulus 18% low and 21% (29 cases); index 1% high and 3% (34 cases); dielectric constant κ 3% low and 37% (76 cases); Tauc gap 13% low and 23% (31 cases, and 1 with no value). Over amorphous materials of all sorts, they were 1% high and 2% for 50 bond lengths, and 1% high and 13% for 53 coordination numbers. No formation energy or thermal conductivity was compared. Those cases had ε∞, the Born charges and the forces from VASP, so the index and κ with our DFT code's haven't been compared with measurements.", "properties": {"density": {"bar": "met", "least_change_taken_as_resolved": "12%"}, "Young's modulus": {"bar": "missed, with an error in a change of 21% (23% among films), against a bar of 11% and 64% for predicting no change", "least_change_taken_as_resolved": "26%"}, "refractive index": {"bar": "missed, with an error in a change of 4.1% among films, against a bar of 3.5% and 19% for predicting no change", "least_change_taken_as_resolved": "7%"}, "dielectric constant κ": {"bar": "missed, with an error in a change of 37% (45% among films), against a bar of 15% and 90% for predicting no change", "least_change_taken_as_resolved": "57%"}, "Tauc gap": {"bar": "missed, with an error in a change of 23%, against a bar of 9% and 39% for predicting no change", "least_change_taken_as_resolved": "26%"}, "mean bond length": {"bar": "missed, with an error in a change of 2.7% among films, against a bar of 2% and 22% for predicting no change", "least_change_taken_as_resolved": "4%"}, "mean coordination number": {"bar": "missed, with an error in a change of 13% (15% among films), against a bar of 10% and 69% for predicting no change", "least_change_taken_as_resolved": "17%"}}}, "atoms_in_the_cell": {"Al": 3, "Bi": 9, "Ge": 24, "O": 66}, "density_g_per_cm3": 5.365, "youngs_modulus_gpa": 62.899, "mean_coordination": 4.556, "mean_bond_length_angstrom": 1.945, "formation_energy_ev_per_atom": -1.775, "static_dielectric_constant": 10.343, "refractive_index": 1.895, "tauc_gap_ev": 4.462, "bulk_modulus_gpa": 45.27, "shear_modulus_gpa": 24.794, "electronic_dielectric_constant": 3.47, "hse06_gap_between_levels_at_gamma_ev": 4.484, "failures": [], "structure_from_the_learned_potential": {"cubic_cell_side_angstrom": 11.444, "positions_angstrom": {"Al": [[2.882, 5.009, 6.519], [3.993, 10.083, 1.823], [9.136, 9.033, 3.101]], "Bi": [[10.291, 9.874, 6.724], [1.261, 11.125, 3.97], [0.374, 3.295, 4.197], [5.845, 9.99, 7.829], [7.505, 1.718, 6.735], [4.782, 4.523, 9.209], [8.671, 4.95, 9.074], [7.088, 3.661, 3.6], [3.361, 8.079, 4.52]], "Ge": [[0.339, 7.343, 3.936], [10.405, 2.632, 7.423], [3.461, 2.878, 3.95], [2.091, 0.475, 0.195], [1.145, 7.433, 7.769], [9.271, 0.886, 3.654], [4.319, 0.393, 5.288], [1.719, 1.147, 6.934], [0.989, 4.607, 8.909], [6.22, 5.499, 6.506], [11.32, 2.426, 10.538], [8.038, 0.724, 0.787], [9.612, 5.333, 5.044], [7.841, 7.758, 5.539], [9.72, 4.439, 1.045], [2.271, 7.235, 1.663], [3.978, 4.499, 1.835], [8.506, 10.724, 9.522], [6.059, 8.148, 2.798], [1.384, 8.872, 10.398], [6.728, 3.5, 0.262], [3.727, 1.199, 9.172], [10.53, 7.62, 0.701], [6.494, 9.545, 0.321]], "O": [[9.429, 8.708, 1.431], [5.106, 4.121, 0.511], [2.998, 8.699, 2.401], [7.395, 11.387, 8.298], [4.831, 9.997, 0.273], [0.6, 2.469, 6.562], [1.035, 11.171, 6.183], [0.582, 1.408, 0.337], [1.068, 3.742, 10.411], [7.609, 8.265, 3.791], [7.425, 10.651, 1.349], [8.671, 3.22, 7.95], [9.039, 1.463, 1.984], [0.95, 6.324, 9.141], [10.144, 8.035, 4.101], [2.73, 11.342, 1.729], [5.746, 11.165, 6.042], [11.292, 5.814, 4.725], [6.78, 4.085, 5.68], [7.918, 4.325, 1.255], [9.271, 10.616, 3.779], [11.085, 7.931, 7.109], [9.881, 6.041, 0.278], [8.152, 9.139, 6.5], [2.063, 6.595, 3.458], [8.465, 5.315, 3.736], [1.555, 10.563, 10.692], [2.031, 1.227, 8.662], [10.71, 4.088, 2.352], [3.404, 1.373, 10.904], [4.465, 11.114, 8.85], [2.754, 4.038, 5.103], [4.822, 1.747, 4.255], [1.864, 8.754, 8.701], [8.908, 0.474, 10.737], [3.333, 10.603, 4.537], [6.211, 7.131, 5.865], [6.662, 1.794, 0.562], [4.841, 2.514, 8.776], [6.755, 5.526, 8.172], [2.465, 4.245, 8.058], [5.016, 6.916, 3.323], [5.322, 9.726, 2.968], [4.833, 4.221, 3.366], [6.943, 3.963, 10.063], [10.906, 4.334, 8.08], [8.761, 6.377, 6.202], [9.851, 3.355, 11.064], [3.447, 1.265, 6.551], [9.543, 1.173, 6.741], [4.567, 5.164, 6.997], [10.902, 1.335, 4.008], [9.88, 10.028, 8.799], [1.217, 8.715, 4.633], [10.849, 1.775, 9.003], [7.958, 1.692, 4.5], [11.159, 8.362, 10.712], [2.35, 7.891, 0.001], [2.822, 3.246, 2.289], [7.292, 9.548, 10.182], [9.968, 3.697, 5.581], [3.205, 5.847, 1.094], [6.649, 7.989, 1.136], [0.397, 7.371, 1.936], [2.194, 6.646, 6.571], [2.091, 1.679, 4.234]]}}, "structure_relaxed_by_dft": {"cubic_cell_side_angstrom": 11.379, "positions_angstrom": {"Al": [[2.854, 4.989, 6.491], [3.98, 10.018, 1.79], [9.066, 8.973, 3.081]], "Bi": [[10.241, 9.92, 6.62], [1.266, 11.042, 3.913], [0.409, 3.28, 4.184], [5.858, 9.889, 7.811], [7.4, 1.696, 6.737], [4.774, 4.55, 9.18], [8.637, 4.962, 9.02], [7.046, 3.591, 3.586], [3.34, 8.028, 4.519]], "Ge": [[0.327, 7.279, 3.924], [10.313, 2.633, 7.334], [3.47, 2.849, 3.936], [2.109, 0.53, 0.201], [1.099, 7.43, 7.689], [9.226, 0.874, 3.686], [4.331, 0.357, 5.266], [1.722, 1.147, 6.89], [0.949, 4.616, 8.863], [6.187, 5.478, 6.468], [11.219, 2.412, 10.477], [8.026, 0.705, 0.806], [9.542, 5.293, 5.028], [7.807, 7.728, 5.521], [9.64, 4.417, 1.052], [2.244, 7.193, 1.639], [3.929, 4.45, 1.806], [8.545, 10.66, 9.477], [6.011, 8.059, 2.774], [1.376, 8.861, 10.315], [6.688, 3.45, 0.245], [3.74, 1.216, 9.101], [10.455, 7.588, 0.672], [6.501, 9.461, 0.315]], "O": [[9.364, 8.686, 1.411], [5.058, 4.067, 0.482], [2.96, 8.665, 2.382], [7.383, 11.326, 8.299], [4.83, 9.908, 0.247], [0.598, 2.469, 6.498], [1.022, 11.091, 6.158], [0.57, 1.42, 0.356], [0.985, 3.778, 10.386], [7.549, 8.232, 3.774], [7.405, 10.567, 1.379], [8.59, 3.211, 7.885], [8.982, 1.481, 2.02], [0.888, 6.339, 9.08], [10.04, 7.919, 4.067], [2.753, 11.311, 1.734], [5.77, 11.062, 6.008], [11.24, 5.754, 4.752], [6.739, 4.032, 5.68], [7.838, 4.292, 1.283], [9.271, 10.53, 3.796], [10.993, 7.929, 6.99], [9.789, 6.01, 0.242], [8.082, 9.116, 6.495], [2.041, 6.545, 3.44], [8.392, 5.301, 3.717], [1.582, 10.545, 10.634], [2.026, 1.252, 8.622], [10.64, 4.091, 2.364], [3.419, 1.431, 10.843], [4.466, 11.047, 8.815], [2.744, 4.018, 5.075], [4.843, 1.715, 4.232], [1.847, 8.748, 8.613], [8.948, 0.452, 10.721], [3.326, 10.504, 4.532], [6.158, 7.12, 5.823], [6.626, 1.737, 0.525], [4.872, 2.526, 8.701], [6.692, 5.557, 8.152], [2.43, 4.235, 8.026], [4.948, 6.833, 3.29], [5.293, 9.65, 2.944], [4.808, 4.17, 3.334], [6.909, 3.968, 9.996], [10.815, 4.341, 7.992], [8.675, 6.313, 6.21], [9.732, 3.314, 11.013], [3.471, 1.224, 6.55], [9.471, 1.132, 6.681], [4.531, 5.155, 6.954], [10.872, 1.309, 3.993], [9.933, 10.019, 8.724], [1.181, 8.683, 4.6], [10.769, 1.78, 8.925], [7.879, 1.64, 4.506], [11.074, 8.387, 10.642], [2.333, 7.856, 11.353], [2.785, 3.186, 2.276], [7.343, 9.444, 10.125], [9.889, 3.634, 5.531], [3.156, 5.793, 1.057], [6.63, 7.887, 1.116], [0.375, 7.314, 1.912], [2.18, 6.632, 6.516], [2.119, 1.642, 4.268]]}}, "run_times": ["r²SCAN response to a field in our DFT code, 8 runs (97 to 102 atoms): 28 to 37 s each on one H100.", "r²SCAN+rVV10 relaxation in our DFT code, 4 runs (97 to 102 atoms): 57 to 161 s each on 8 vCPUs (AMD EPYC, Intel Xeon).", "r²SCAN+rVV10 force constants in our DFT code, along moves proposed by the learned potential PET-MAD-S 1.6, 4 runs (97 to 102 atoms): 149 to 750 s each on 8 vCPUs (AMD EPYC, Intel Xeon)."]}